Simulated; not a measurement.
{"material": "P-3m1 Ta₂C(10-10) on I4/mcm Nb₅Ge₃(110)", "family": "joints between two conductors", "design": {"substrate": "Nb5Ge3", "film": "Ta2C", "fit": 1}, "method": "One abrupt interface between two stoichiometric slabs in vacuum, at 0 K, with the film strained to the substrate. Indices are on the axes of each space group's standard setting. Each crystal was relaxed beforehand in r²SCAN+rVV10 in VASP. The learned potential PET-MAD ranked its faces and endings, and with D3 chose the arrangement, and but for magnetic metals and some other magnets set the film's thinning and inner displacements and each slab's far face, which DFT holds as they are. r²SCAN+rVV10 in our DFT code (PAW, 480 eV, dipole correction) relaxed up to 6 Å on each side of the interface, and the same atoms of each slab alone, for up to three pairs of endings. The values are those of the pair with the highest work of separation less the cost of its two cuts, which is the potential's less what the bare slabs gain in DFT.", "check_against_measurements": {"summary": "The works were compared with published values for 30 pairs. The 6 pairs of solid elements, whose values rest on estimated surface energies, were 0.27 J/m² off (root mean square), but the 24 of a metal on a carbide, nitride or boride, mostly measured as liquid drops and then raised by 28% (the median by which the solid metals' calculated surface energies exceed their liquids' measured surface tensions), were 1.3 J/m² too high on average, and their differences hardly beat predicting none (1.15 against 1.26 J/m²). The work functions of 41 faces, nearly all of elements, were 0.31 eV off, and 0.11 eV too low on average. Works between other compounds, and the distance, are unchecked. About a fifth of the library was added after this comparison: most of its magnets, ordered alloys and semimetals, every crystal of over 24 atoms, and those with Pr, Nd or a noble gas.", "properties": {"work of separation": {"bar": "missed, with an error in a change of 1.18 J/m², against a bar of 0.45 and 1.44 for predicting no change", "least_change_taken_as_resolved": "1.45 J/m²"}, "contact potential": {"bar": "missed, with an error in a change of 0.41 eV, against a bar of 0.30 and 0.82 for predicting no change", "least_change_taken_as_resolved": "0.45 eV"}}}, "warnings": ["Nothing tests how far the two crystals would react in time, or whether this interface could be grown. Other faces, endings or oxygen contents can give very different values."], "caution": "Some of these results are doubtful; see the notes after them.", "substrate": {"formula": "Nb5Ge3", "space_group": "I4/mcm", "lattice_lengths_A": [10.162, 10.162, 5.123], "face": "(110)", "cells_in_the_ending": 1, "outer_planes_before_relaxing": "Nb₂Ge, Nb₂ at 1.1 Å, Nb₂Ge₂ at 2.5 Å", "on_the_relaxed_bare_face": "each element's outermost atom lies at a depth of 0.0 Å for Ge and 0.1 Å for Nb", "bare_work_function_eV": 3.91}, "film": {"formula": "Ta2C", "space_group": "P-3m1", "lattice_lengths_A": [3.103, 3.103, 4.935], "face": "(10-10)", "cells_in_the_ending": 1, "outer_planes_before_relaxing": "C, Ta at 0.9 Å, Ta at 1.8 Å, C at 2.7 Å", "on_the_relaxed_bare_face": "each element's outermost atom lies at a depth of 0.0 Å for C and 0.7 Å for Ta", "note": "The lattice lengths are the unstrained crystal's, and the bare levels the strained film's.", "bare_work_function_eV": 5.28}, "fit": "5 cells of Ta₂C(10-10) on 2 of Nb₅Ge₃(110), with [2-423] along [1-1-1], in 73.6 Å² and 139 atoms; the film is strained by +0.1% and −3.9% in the plane and +1.4% along its normal", "values": {"work_of_separation_J_per_m2": 6.36, "shortest_distance_across_A": 2.05, "contact_potential_eV": 1.37}, "standard_errors": {}, "definitions": {"work_of_separation_J_per_m2": "The energy to part the interface into two relaxed slabs, with the film still strained.", "shortest_distance_across_A": "The shortest distance between an atom of the substrate and one of the film.", "contact_potential_eV": "The film's work function less the substrate's, on the bare faces that join."}, "search": ["the learned potential PET-MAD, with D3's dispersion, relaxed 72 placings of 9 pairs of endings, and has a work of separation of 6.62 J/m² for this one", "Nb₅Ge₃ ends, before relaxing and in one cell of its face, in Nb₂Ge, Nb₂ at 1.1 Å, Nb₂Ge₂ at 2.5 Å", "Ta₂C ends, before relaxing and in one cell of its face, in C, Ta at 0.9 Å, Ta at 1.8 Å, C at 2.7 Å"], "other_endings": ["in the same DFT with Ta₂C ending in Ta, C at 0.9 Å, Ta at 1.8 Å, Ta at 2.7 Å, which ranks 1.23 J/m² behind: contact potential −0.07 eV and work of separation 4.76 J/m², with a bare work function of 3.84 eV for Ta₂C and C–Nb nearest across (its joined cell's furthest atom, of Nb, moved 0.79 Å)", "in the same DFT with Nb₅Ge₃ ending in Ge, Nb₂Ge at 1.1 Å, Nb₂ at 2.1 Å (the cut goes through a plane of Ge₂, and leaves it partly filled, with Ge), which ranks 1.46 J/m² behind: contact potential +0.69 eV and work of separation 4.87 J/m², with a bare work function of 4.59 eV for Nb₅Ge₃ and C–Ge nearest across (its joined cell's furthest atom, of Ge, moved 1.57 Å; less sure, for a rearranged joined cell)"], "bonding": "shortest distance across 2.05 Å (C–Ge, the film's atom first); contacts within 1.17 times their covalent radii and 0.7 Å of both atoms' shortest: C–Ge 2.7 per nm² at 2.05–2.10 Å, C–Nb 17.7 per nm² at 2.14–2.23 Å, Ta–Ge 1.4 per nm² at 2.73 Å", "structure": {"cell_A": [[-2.562, 7.185, 0.0], [-10.246, 0.0, 0.0], [0.0, 0.0, 40.32]], "symbols": "Ge Ge Nb Nb Ge Nb Nb Nb Nb Ge Ge Nb Nb Ge Nb Nb Ge Ge Nb Nb Ge Nb Nb Nb Nb Ge Ge Nb Nb Ge Nb Nb Ge Ge Nb Nb Ge Nb Nb Nb Nb Ge Ge Nb Nb Ge Nb Nb Ge Ge Nb Nb Ge Nb Nb Nb Nb Ge Ge Nb Nb Ge Nb Nb Ta Ta C Ta Ta C Ta Ta C Ta Ta C Ta Ta C Ta Ta C Ta Ta C Ta Ta C Ta Ta C Ta Ta C Ta Ta C Ta Ta C Ta Ta C Ta Ta C Ta Ta C Ta Ta C Ta Ta C Ta Ta C Ta Ta C Ta Ta C Ta Ta C Ta Ta C Ta Ta C Ta Ta C Ta Ta C", "substrate_atoms": 64, "positions_from_the_learned_potential_A": [[-1.28, 0.0, 6.73], [-3.84, 0.0, 6.73], [-2.56, 5.07, 7.79], [-2.56, 2.12, 7.79], [-10.24, 3.59, 7.85], [-10.24, 1.07, 8.88], [-10.24, 6.11, 8.88], [-11.52, 3.59, 10.28], [-3.85, 3.59, 10.28], [-2.56, 5.97, 10.3], [-2.56, 1.22, 10.29], [-10.25, 6.14, 11.75], [-10.25, 1.05, 11.75], [-10.25, 3.59, 12.67], [-2.56, 2.14, 12.83], [-2.56, 5.04, 12.83], [-3.84, 0.0, 13.88], [-1.28, 0.0, 13.88], [-10.23, 5.06, 14.9], [-10.29, 2.14, 14.92], [-2.56, 3.56, 15.03], [-2.56, 0.97, 16.11], [-2.49, 6.11, 16.03], [-3.85, 3.46, 17.32], [-1.28, 3.56, 17.34], [-10.27, 6.08, 17.44], [-10.23, 1.23, 17.48], [-2.01, 5.49, 19.18], [-1.07, 0.42, 19.93], [-2.86, 2.66, 19.52], [-10.2, 3.2, 20.05], [-9.22, 6.15, 19.98], [-6.4, 0.0, 6.73], [-8.96, 0.0, 6.73], [-7.68, 5.07, 7.79], [-7.68, 2.12, 7.79], [-5.12, 3.59, 7.85], [-5.12, 1.07, 8.88], [-5.12, 6.11, 8.88], [-6.4, 3.59, 10.28], [-8.98, 3.59, 10.28], [-7.69, 5.97, 10.3], [-7.69, 1.22, 10.29], [-5.12, 6.14, 11.75], [-5.13, 1.05, 11.75], [-5.12, 3.59, 12.67], [-7.68, 2.14, 12.83], [-7.68, 5.04, 12.83], [-8.97, 0.0, 13.88], [-6.4, 0.0, 13.88], [-5.11, 5.03, 14.94], [-5.12, 2.14, 14.92], [-7.68, 3.62, 15.04], [-7.75, 1.12, 15.99], [-7.65, 6.15, 16.06], [-8.99, 3.69, 17.34], [-6.38, 3.64, 17.36], [-4.74, 5.91, 17.55], [-5.44, 1.16, 17.49], [-6.47, 6.94, 19.19], [-8.07, 1.28, 18.97], [-7.57, 4.1, 19.59], [-5.53, 1.93, 20.07], [-4.66, 4.73, 20.03], [-4.18, 6.32, 33.59], [-11.65, 7.08, 32.73], [-7.38, 0.91, 31.85], [-1.05, 0.5, 30.99], [-8.48, 1.29, 30.0], [-10.38, 6.63, 29.14], [-4.08, 6.22, 28.23], [-11.55, 7.0, 27.31], [-7.3, 0.86, 26.41], [-1.0, 0.45, 25.52], [-8.46, 1.23, 24.58], [-10.37, 6.59, 23.64], [-4.06, 6.18, 22.77], [-11.51, 7.0, 21.76], [-7.22, 0.82, 20.94], [-6.23, 0.57, 33.59], [-3.45, 1.33, 32.73], [-1.74, 2.35, 31.85], [-5.66, 1.93, 30.99], [-2.84, 2.73, 30.0], [-2.18, 0.88, 29.14], [-6.13, 0.47, 28.23], [-3.35, 1.25, 27.31], [-1.67, 2.3, 26.41], [-5.62, 1.88, 25.53], [-2.82, 2.68, 24.59], [-2.15, 0.83, 23.68], [-6.11, 0.42, 22.77], [-3.3, 1.21, 21.86], [-1.58, 2.22, 21.04], [-10.84, 2.01, 33.59], [-8.06, 2.77, 32.73], [-6.36, 3.79, 31.85], [-10.27, 3.37, 30.99], [-7.45, 4.16, 30.0], [-6.79, 2.32, 29.14], [-10.74, 1.91, 28.23], [-7.96, 2.69, 27.31], [-6.28, 3.74, 26.41], [-10.22, 3.33, 25.52], [-7.44, 4.12, 24.59], [-6.77, 2.26, 23.7], [-10.7, 1.85, 22.82], [-7.91, 2.63, 21.87], [-6.19, 3.68, 21.11], [-5.2, 3.44, 33.59], [-2.42, 4.21, 32.73], [-10.97, 5.22, 31.85], [-4.64, 4.81, 30.99], [-12.06, 5.6, 30.0], [-11.4, 3.75, 29.14], [-5.11, 3.35, 28.23], [-2.33, 4.13, 27.31], [-10.89, 5.17, 26.41], [-4.59, 4.77, 25.52], [-12.04, 5.57, 24.56], [-11.37, 3.71, 23.68], [-5.06, 3.3, 22.86], [-2.28, 4.09, 21.86], [-10.87, 5.1, 20.89], [-9.81, 4.88, 33.59], [-7.03, 5.64, 32.73], [-5.33, 6.66, 31.85], [-9.25, 6.24, 30.99], [-6.43, 7.04, 30.0], [-5.77, 5.19, 29.14], [-9.72, 4.78, 28.23], [-6.94, 5.56, 27.31], [-5.25, 6.61, 26.41], [-9.2, 6.2, 25.5], [-6.41, 7.0, 24.59], [-5.74, 5.15, 23.69], [-9.72, 4.75, 22.77], [-6.91, 5.52, 21.89], [-5.25, 6.56, 20.97]], "relaxed_positions_A": [[-1.28, 0.0, 6.73], [-3.84, 0.0, 6.73], [-2.56, 5.07, 7.79], [-2.56, 2.12, 7.79], [-10.24, 3.59, 7.85], [-10.24, 1.07, 8.88], [-10.24, 6.11, 8.88], [-11.52, 3.59, 10.28], [-3.85, 3.59, 10.28], [-2.56, 5.97, 10.3], [-2.56, 1.22, 10.29], [-10.25, 6.14, 11.75], [-10.25, 1.05, 11.75], [-10.25, 3.59, 12.67], [-2.56, 2.14, 12.83], [-2.56, 5.04, 12.83], [-3.84, 0.0, 13.88], [-1.28, 0.0, 13.88], [-10.22, 5.07, 14.89], [-10.28, 2.14, 14.91], [-2.57, 3.57, 15.03], [-2.53, 0.98, 16.07], [-2.48, 6.11, 16.04], [-3.87, 3.46, 17.34], [-1.28, 3.57, 17.33], [-10.28, 6.08, 17.45], [-10.26, 1.24, 17.49], [-2.0, 5.42, 19.24], [-1.04, 0.39, 20.0], [-2.86, 2.62, 19.55], [-10.19, 3.17, 20.09], [-9.21, 6.16, 20.01], [-6.4, 0.0, 6.73], [-8.96, 0.0, 6.73], [-7.68, 5.07, 7.79], [-7.68, 2.12, 7.79], [-5.12, 3.59, 7.85], [-5.12, 1.07, 8.88], [-5.12, 6.11, 8.88], [-6.4, 3.59, 10.28], [-8.98, 3.59, 10.28], [-7.69, 5.97, 10.3], [-7.69, 1.22, 10.29], [-5.12, 6.14, 11.75], [-5.13, 1.05, 11.75], [-5.12, 3.59, 12.67], [-7.68, 2.14, 12.83], [-7.68, 5.04, 12.83], [-8.97, 0.0, 13.88], [-6.4, 0.0, 13.88], [-5.09, 5.04, 14.95], [-5.14, 2.12, 14.95], [-7.68, 3.63, 15.05], [-7.79, 1.12, 16.01], [-7.64, 6.17, 16.09], [-8.99, 3.71, 17.36], [-6.39, 3.64, 17.38], [-4.74, 5.93, 17.58], [-5.51, 1.14, 17.55], [-6.46, 6.95, 19.24], [-8.15, 1.29, 19.06], [-7.59, 4.06, 19.64], [-5.55, 1.91, 20.12], [-4.64, 4.72, 20.1], [-4.18, 6.33, 33.64], [-11.64, 7.1, 32.79], [-7.38, 0.93, 31.9], [-1.05, 0.51, 31.04], [-8.47, 1.3, 30.05], [-10.38, 6.64, 29.19], [-4.08, 6.24, 28.28], [-11.55, 7.02, 27.37], [-7.3, 0.88, 26.46], [-1.01, 0.46, 25.57], [-8.45, 1.24, 24.63], [-10.37, 6.58, 23.69], [-4.06, 6.17, 22.82], [-11.51, 6.97, 21.82], [-7.22, 0.8, 21.0], [-6.23, 0.58, 33.64], [-3.45, 1.35, 32.79], [-1.74, 2.37, 31.9], [-5.66, 1.95, 31.04], [-2.84, 2.74, 30.05], [-2.18, 0.9, 29.19], [-6.13, 0.49, 28.28], [-3.35, 1.27, 27.37], [-1.67, 2.32, 26.46], [-5.62, 1.9, 25.57], [-2.81, 2.68, 24.64], [-2.15, 0.83, 23.74], [-6.12, 0.42, 22.82], [-3.31, 1.2, 21.92], [-1.58, 2.18, 21.08], [-10.84, 2.02, 33.64], [-8.06, 2.79, 32.79], [-6.35, 3.8, 31.9], [-10.27, 3.39, 31.04], [-7.45, 4.18, 30.05], [-6.79, 2.33, 29.19], [-10.74, 1.92, 28.28], [-7.96, 2.7, 27.37], [-6.28, 3.75, 26.46], [-10.22, 3.35, 25.56], [-7.44, 4.12, 24.64], [-6.77, 2.26, 23.75], [-10.7, 1.85, 22.86], [-7.92, 2.6, 21.92], [-6.2, 3.67, 21.16], [-5.2, 3.46, 33.64], [-2.42, 4.22, 32.79], [-10.96, 5.24, 31.9], [-4.64, 4.82, 31.04], [-12.06, 5.62, 30.05], [-11.4, 3.77, 29.19], [-5.1, 3.36, 28.28], [-2.33, 4.14, 27.37], [-10.89, 5.19, 26.46], [-4.59, 4.78, 25.57], [-12.04, 5.56, 24.61], [-11.37, 3.7, 23.73], [-5.06, 3.29, 22.9], [-2.29, 4.06, 21.91], [-10.86, 5.08, 20.95], [-9.81, 4.9, 33.64], [-7.03, 5.66, 32.79], [-5.33, 6.68, 31.9], [-9.25, 6.26, 31.04], [-6.43, 7.05, 30.05], [-5.77, 5.21, 29.19], [-9.71, 4.8, 28.28], [-6.94, 5.58, 27.37], [-5.25, 6.63, 26.46], [-9.21, 6.22, 25.55], [-6.4, 7.0, 24.64], [-5.74, 5.15, 23.75], [-9.71, 4.74, 22.8], [-6.9, 5.51, 21.93], [-5.25, 6.55, 21.02]], "largest_force_eV_per_A": 0.039}, "notes_on_the_results": {"warnings": ["The joined cell has rearranged, moving an atom of Nb in Nb₅Ge₃ by 2.0 Å, and another search could end elsewhere."]}, "run_times": ["structure search with the learned potential PET-MAD and D3 (139 atoms): 318 s on 16 vCPUs (AMD EPYC).", "r²SCAN+rVV10 relaxation of a slab in our DFT code, 7 runs (64 to 139 atoms): 84 to 441 s each on 16 vCPUs (AMD EPYC).", "r²SCAN+rVV10 single point of a slab in our DFT code, 3 runs (139 atoms): 210 to 335 s each on 60 vCPUs (AMD EPYC).", "r²SCAN+rVV10 single point of a slab in our DFT code, 4 runs (64 to 75 atoms): 89 to 150 s each on 16 vCPUs (AMD EPYC, Intel Xeon)."]}